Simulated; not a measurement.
{"property": "formation energy and charge levels of a defect in a 2D semiconductor or insulator", "host": "monolayer MoS₂ (2H)", "formula": "MoS2", "defect": "Si on a site of Mo beside O on a site of S", "symbol": "Si_Mo–O_S", "series": ["Atoms on a site of Mo, beside O on a site of S, in monolayer MoS₂, with what is put in changing", "Monolayers with Si on the site of a cation beside O on the site of an anion, with the host changing"], "method": "Plane-wave PAW DFT in our DFT code, on a free-standing monolayer that repeats only in its plane, with no symmetry and no vibrations. r²SCAN+rVV10 made 94 rough relaxations in a cell of 48 sites at one k-point, from different sites, remade bonds, random moves and net spins, and from the lowest neutral shapes among 120 relaxations in a learned potential. The search had no starts from the learned potential PET-MAD. In 3,051 other cases its starts gave a neutral form over 0.1 eV (4% of a typical gap) below the other first starts' in 1.0%, and such a form of another defect in 2.4%. That test covered only neutral states. r²SCAN+rVV10 relaxed the lowest few at each charge in the main cell of 108 sites at Γ, and HSE06, which has no dispersion here, relaxed the lowest few of those, and each charge's shape at the next. r²SCAN+rVV10 also tried HSE06's lowest. rev-vdW-DF2 relaxed only r²SCAN+rVV10's lowest, or failing that HSE06's. Each of these three functionals has its own lattice, which is held. Forces were brought under 0.025 eV/Å. The charges from −2 to +2 were tried. The screened hybrid is a single point on HSE06's structure. It is r²SCAN with a share of exact exchange that follows the sheet's calculated screening, from 6% at short range to 100% at long range. Spin–orbit coupling is only in the values that name it, which are single points with any moment along the normal. Each listed charge's lowest state in the main cell was tested by our DFT code's search for lower electronic states. A charged cell is corrected to a lone defect by our own form of the dielectric-slab correction (after Komsa and others, Phys. Rev. X 4, 031044), with r²SCAN+rVV10's static polarisabilities and the far atoms' potentials.", "lab_check_and_known_error": "This kind missed its lab check for levels, sites and ionisation energies, and passed it for the type of doping. The levels were measured by tunnelling in Mo and W dichalcogenides on substrates, while these sheets are free, and are themselves uncertain by 0.1 to 0.35 eV. With spin–orbit shifts added, HSE06's one-electron levels missed 21 measured depths by 0.30 eV on average (14% of the gap, against a mark of 10%), mostly by being shallower, and ordered 87% of clearly different pairs rightly. Its charge transition levels missed 12 by 0.29 eV (15%), the screened hybrid's by 0.27 (14%), and both ordered only 55% rightly. HSE06 had the measured type of doping in 24 of 26 cases, and the site, shape or spin in 10 of 14, some of them measured on thicker crystals, and two hosts' ionisation energies missed by 3% on average. Before doubtful measurements were set aside those were 25 of 29, 10 of 15 and, for three hosts, 6%. No formation energy was checked against a measurement. In r²SCAN+rVV10, and mostly in Mo and W dichalcogenides, a cell about twice as large moved formation energies and levels by 0.02 eV on average (under 1% of the mean energy or gap), though a shallow carrier's can move by 0.2. In that functional VASP repeated 49 formation energies to 0.02 eV on average (0.7% of their mean size), and 99 levels to under 0.01 eV (0.3% of the gap). In 59 cases from across this kind, a search with three times the starts found an HSE06 state that was over 0.1 eV lower (4% of a typical gap) at 10 of 195 charges, by up to 0.85 eV, though at none in a Mo or W dichalcogenide.", "definitions": "A defect counts as named while its guests stay near their sites and no other atom leaves its own by most of a bond. Other defects of the same atoms, such as swaps, weren't searched in full. Charge transition levels are thermodynamic, between the lowest shapes and spins found at each charge, and include the weakly screened energy of charging a sheet in vacuum. Of the band gaps, only the screened hybrid's and G₀W₀'s have that energy too, so a level just beyond another method's edge (a negative depth) can be inside a free sheet's gap. The screened hybrid's depths can be a few tenths of an eV too large, as its gap is mostly wider than G₀W₀'s and lacks spin–orbit coupling. A substrate or a dielectric would narrow the gap, and make donors and acceptors shallower. A carrier spreads over the cell if its mean weight on the outer half of the atoms is over 60% of that on all. A charge that is only such a carrier isn't counted, and a method that doesn't hold a charge has no value for its levels. A defect that is positive at mid-gap acts as a donor, and one that is negative as an acceptor, while a neutral one may still be a deep trap. There two charges are given where a level lies within 0.1 eV, and a neutral defect's spread carrier counts as given up. The screening length is 2π times the in-plane polarisability. One-electron levels are Kohn–Sham eigenvalues above that method's valence band, aligned by the far atoms with no charge correction. They're among the ten bands on either side of the last filled one, less those that spread over the cell. Without spin or spin–orbit coupling each holds two electrons. HSE06's solid reservoirs have r²SCAN+rVV10's cells, which are scaled to its own minimum unless they hold layers, chains or molecules. In a limit that is rich in one of the host's elements, the monolayer sets the other's, and no further compound is considered. A method in which the monolayer is unstable against its elements has no such limits. Heights count from the bent sheet, and nearest atoms are in Å from the defect's middle, with z along the normal. Moments are Hirshfeld's. A small v is a vacancy.", "notes": ["Si_Mo–O_S(+1) is counted, in r²SCAN+rVV10 and the runs that start from it, with a net spin of 1 μB and another shape. There: One Si lies 0.75 Å along the normal and 0.19 Å sideways from a site of Mo, with 1 O at 1.66 Å, 3 S at 2.12, 2.15 and 2.18 Å and 2 Mo at 3.10 and 3.17 Å. From it, that site's other neighbours are 2 S at 3.14 and 3.31 Å. One O lies 0.60 Å inwards and 0.14 Å sideways from a site of S, with 1 Si at 1.66 Å and 2 Mo at 2.14 and 2.18 Å. The two sites are 2.40 Å apart. The sheet bends by 0.2 Å across the cell. The Si and the O are 1.65 Å apart.", "Si_Mo–O_S(+1) has another spin within 0.05 eV in HSE06, so its spin is undecided.", "Si_Mo–O_S(0) has another spin within 0.05 eV in HSE06, so its spin is undecided.", "In r²SCAN+rVV10 the level to the charge +2 lies well inside the valence band, and isn't listed.", "In HSE06 the charge +1 is stable over less than 0.15 eV, which is within the method's error.", "In HSE06 the charge -2 is stable over less than 0.15 eV, which is within the method's error."], "host_values": {"lattice_constants_Å": {"HSE06": [3.15], "r²SCAN+rVV10": [3.172], "rev-vdW-DF2": [3.17]}, "bonds_in_HSE06_Å": {"Mo–S": [2.39]}, "band_gap_eV": {"HSE06": 2.22, "screened hybrid": 2.75, "r²SCAN+rVV10": 1.77, "rev-vdW-DF2": 1.73, "r²SCAN+rVV10 with spin–orbit coupling": 1.73, "G₀W₀ from r²SCAN, on HSE06's structure": 2.49}, "valence_band_from_the_vacuum_eV": {"HSE06": -6.38, "screened hybrid": -6.66, "r²SCAN+rVV10": -6.16, "rev-vdW-DF2": -6.16, "r²SCAN+rVV10 with spin–orbit coupling": -6.12}, "static_screening_length_in_r²SCAN+rVV10_Å": 42.2, "formation_energy_eV_per_formula_unit": {"HSE06": -2.92, "r²SCAN+rVV10": -2.78, "rev-vdW-DF2": -2.68}}, "formation_energy_when_neutral_eV": {"from diamond-structure Si, O₂ gas, bcc Mo and α-S": {"HSE06": 2.76, "r²SCAN+rVV10": 2.3, "rev-vdW-DF2": 2.35}, "on the two limits": "They are lower bounds, since a guest's own compounds with the host's elements may form first, which can raise them by several eV.", "Mo-rich, with Si from diamond-structure Si and O from O₂ gas": {"HSE06": 1.3, "r²SCAN+rVV10": 0.91, "rev-vdW-DF2": 1.01}, "S-rich, with Si from diamond-structure Si and O from O₂ gas": {"HSE06": -0.16, "r²SCAN+rVV10": -0.48, "rev-vdW-DF2": -0.33}}, "energy_to_part_it_into_its_two_neutral_defects_eV": {"HSE06": 0.64, "r²SCAN+rVV10": 0.54, "rev-vdW-DF2": 0.5}, "charge_with_the_Fermi_level_at_mid_gap": {"HSE06": "0", "screened hybrid": "0", "r²SCAN+rVV10": "0", "rev-vdW-DF2": "0 or -1"}, "charges_stable_within_the_gap": {"HSE06": [1, 0, -1, -2], "screened hybrid": [1, 0, -1, -2]}, "charge_transition_levels": [{"transition": "(+1/0)", "caution": "Some of these results are doubtful; see the notes after them.", "from_the_vacuum_eV": {"HSE06": -6.29, "screened hybrid": -6.27, "r²SCAN+rVV10": -6.24, "rev-vdW-DF2": -6.17, "r²SCAN+rVV10 with spin–orbit coupling": -6.24}, "above_the_valence_band_eV": {"HSE06": 0.09, "screened hybrid": 0.38, "r²SCAN+rVV10": -0.08, "rev-vdW-DF2": -0.01, "r²SCAN+rVV10 with spin–orbit coupling": -0.11}, "below_the_conduction_band_eV": {"HSE06": 2.13, "screened hybrid": 2.37, "r²SCAN+rVV10": 1.85, "rev-vdW-DF2": 1.73, "r²SCAN+rVV10 with spin–orbit coupling": 1.84}, "notes_on_the_results": {"caution": ["At the charge +1, r²SCAN+rVV10 has another shape or spin than HSE06, and rev-vdW-DF2 starts from that."]}}, {"transition": "(0/-1)", "from_the_vacuum_eV": {"HSE06": -5.12, "screened hybrid": -5.1, "r²SCAN+rVV10": -5.12, "rev-vdW-DF2": -5.22, "r²SCAN+rVV10 with spin–orbit coupling": -5.12}, "above_the_valence_band_eV": {"HSE06": 1.26, "screened hybrid": 1.56, "r²SCAN+rVV10": 1.04, "rev-vdW-DF2": 0.94, "r²SCAN+rVV10 with spin–orbit coupling": 1.01}, "below_the_conduction_band_eV": {"HSE06": 0.96, "screened hybrid": 1.19, "r²SCAN+rVV10": 0.73, "rev-vdW-DF2": 0.79, "r²SCAN+rVV10 with spin–orbit coupling": 0.72}}, {"transition": "(-1/-2)", "from_the_vacuum_eV": {"HSE06": -4.26, "screened hybrid": -4.24, "r²SCAN+rVV10": -4.26, "rev-vdW-DF2": -4.34, "r²SCAN+rVV10 with spin–orbit coupling": -4.26}, "above_the_valence_band_eV": {"HSE06": 2.11, "screened hybrid": 2.42, "r²SCAN+rVV10": 1.9, "rev-vdW-DF2": 1.82, "r²SCAN+rVV10 with spin–orbit coupling": 1.87}, "below_the_conduction_band_eV": {"HSE06": 0.11, "screened hybrid": 0.33, "r²SCAN+rVV10": -0.13, "rev-vdW-DF2": -0.09, "r²SCAN+rVV10 with spin–orbit coupling": -0.14}}], "agreement_of_the_methods": "HSE06, r²SCAN+rVV10 and rev-vdW-DF2 agree on the sign of the formation energy from the elements, and span 0.46 eV, or 17% of the largest. HSE06, screened hybrid, r²SCAN+rVV10 and rev-vdW-DF2 agree on its charge at mid-gap, though a level lies close to there. From the vacuum, the 4 functionals' (+1/0) levels span 0.12 eV, or 5% of HSE06's gap. From the vacuum, the 4 functionals' (0/-1) levels span 0.12 eV, or 5% of HSE06's gap. From the vacuum, the 4 functionals' (-1/-2) levels span 0.10 eV, or 5% of HSE06's gap.", "states": [{"charge": 1, "method": "HSE06", "net_spin_μB": 3, "structure": "One Si lies 0.32 Å along the normal and 0.10 Å sideways from a site of Mo, with 1 O at 1.69 Å, 4 S at 2.21 (×2) and 2.33 (×2) Å and 2 Mo at 3.12 Å. From it, that site's other neighbours are 1 S at 3.11 Å. One O lies 0.78 Å inwards and 0.28 Å sideways from a site of S, with 1 Si at 1.69 Å and 2 Mo at 2.14 Å. The two sites are 2.39 Å apart. The Si and the O are 1.69 Å apart.", "largest_moments_μB": ["Mo 0.44", "Mo 0.44", "Mo 0.39", "Mo 0.39", "Mo 0.37", "Mo 0.37", "S 0.18"], "Bader_charges_e": ["Si +2.70", "O -1.42"], "one_electron_levels_in_the_gap_eV": {"HSE06": ["0.01: up, filled, 62% on Mo, 36% on S", "1.82: up, empty, 77% on Mo, 21% on S", "2.09: up, empty, 62% on Mo, 34% on S", "0.77: down, empty, 61% on Mo, 33% on S", "1.11: down, empty, 61% on Mo, 34% on S", "1.16: down, empty, 66% on Mo, 31% on S"], "r²SCAN+rVV10 with spin–orbit coupling": ["0.09 (×2): filled", "0.41: empty", "0.49: empty", "0.55: empty", "1.50: empty", "1.69: empty"]}, "charge_correction_eV": 0.73, "nearest_atoms": ["Si 0.00 -0.82 0.32", "O 0.00 0.82 0.72", "Mo 1.52 2.01 -0.21", "Mo -1.52 2.00 -0.21", "S 1.47 -1.52 -1.34", "S -1.47 -1.52 -1.35", "S 1.61 -1.58 1.63", "S -1.61 -1.58 1.63", "S 0.00 1.33 -1.94", "S -1.53 3.75 1.43", "S 1.53 3.75 1.43", "S 3.07 1.14 1.47", "S -3.07 1.14 1.46", "Mo 1.61 -3.48 0.08", "Mo -1.62 -3.48 0.08", "Mo 3.22 -0.70 0.02", "Mo -3.22 -0.70 0.01"], "next_states_found": [{"higher_by_eV": {"HSE06": 0.03}, "net_spin_μB": 1, "structure": "One Si lies 0.32 Å along the normal and 0.10 Å sideways from a site of Mo, with 1 O at 1.69 Å, 4 S at 2.21 (×2) and 2.32 (×2) Å and 2 Mo at 3.12 Å. From it, that site's other neighbours are 1 S at 3.12 Å. One O lies 0.78 Å inwards and 0.28 Å sideways from a site of S, with 1 Si at 1.69 Å and 2 Mo at 2.13 Å. The two sites are 2.39 Å apart. The Si and the O are 1.69 Å apart. Its moments are opposed (a broken-symmetry state), so this isn't a true gap between multiplets."}, {"higher_by_eV": {"HSE06": 0.04}, "net_spin_μB": 1, "structure": "One Si lies 0.70 Å along the normal and 0.16 Å sideways from a site of Mo, with 1 O at 1.67 Å, 3 S at 2.12, 2.15 and 2.18 Å and 2 Mo at 3.10 and 3.13 Å. From it, that site's other neighbours are 2 S at 3.03 and 3.30 Å. One O lies 0.63 Å inwards and 0.14 Å sideways from a site of S, with 1 Si at 1.67 Å and 2 Mo at 2.13 and 2.16 Å. The two sites are 2.39 Å apart. The sheet bends by 0.2 Å across the cell. The Si and the O are 1.67 Å apart."}]}, {"charge": 0, "method": "HSE06", "net_spin_μB": 2, "structure": "One Si lies 0.31 Å along the normal and 0.15 Å sideways from a site of Mo, with 1 O at 1.71 Å, 4 S at 2.20 (×2) and 2.29 (×2) Å and 2 Mo at 3.04 Å. From it, that site's other neighbours are 1 S at 3.21 Å. One O lies 0.83 Å inwards and 0.29 Å sideways from a site of S, with 1 Si at 1.71 Å and 2 Mo at 2.12 Å. The two sites are 2.39 Å apart. The sheet bends by 0.1 Å across the cell. The Si and the O are 1.72 Å apart.", "largest_moments_μB": ["Mo 0.47", "Mo 0.47", "Mo 0.36", "Mo 0.36", "S 0.10"], "Bader_charges_e": ["Si +2.73", "O -1.40"], "one_electron_levels_in_the_gap_eV": {"HSE06": ["0.11: up, filled, 60% on Mo, 35% on S", "0.14 (×2): up, filled, 62% on Mo, 36% on S", "1.95: up, empty, 76% on Mo, 22% on S", "2.15: up, empty, 61% on Mo, 34% on S", "0.19: down, filled, 55% on Mo, 41% on S", "1.21: down, empty, 61% on Mo, 34% on S", "1.32: down, empty, 66% on Mo, 31% on S"], "r²SCAN+rVV10 with spin–orbit coupling": ["0.08: filled", "0.13: filled", "0.17 (×2): filled", "0.70: empty", "0.80: empty", "1.51: empty", "1.66: empty"]}, "nearest_atoms": ["Si 0.00 -0.84 0.30", "O 0.00 0.84 0.65", "Mo -1.51 2.04 -0.24", "Mo 1.51 2.04 -0.24", "S 1.45 -1.48 -1.35", "S -1.45 -1.48 -1.35", "S 1.60 -1.54 1.63", "S -1.60 -1.54 1.63", "S 0.00 1.41 -1.99", "Mo 1.56 -3.45 0.08", "Mo -1.56 -3.45 0.08", "S -1.52 3.77 1.41", "S 1.52 3.77 1.41", "S 3.05 1.17 1.45", "S -3.05 1.17 1.45", "Mo 3.22 -0.68 0.01", "Mo -3.22 -0.68 0.01"], "next_states_found": [{"higher_by_eV": {"HSE06": 0.02}, "net_spin_μB": 0, "structure": "One Si lies 0.30 Å along the normal and 0.15 Å sideways from a site of Mo, with 1 O at 1.71 Å, 4 S at 2.20 (×2) and 2.29 (×2) Å and 2 Mo at 3.04 Å. From it, that site's other neighbours are 1 S at 3.21 Å. One O lies 0.83 Å inwards and 0.29 Å sideways from a site of S, with 1 Si at 1.71 Å and 2 Mo at 2.12 Å. The two sites are 2.39 Å apart. The sheet bends by 0.1 Å across the cell. The Si and the O are 1.72 Å apart. Its moments are opposed (a broken-symmetry state), so this isn't a true gap between multiplets."}, {"higher_by_eV": {"HSE06": 0.13}, "net_spin_μB": 2, "structure": "One Si lies 0.30 Å along the normal and 0.44 Å sideways from a site of Mo, with 1 O at 1.71 Å, 4 S at 2.22, 2.27 (×2) and 2.31 Å and 3 Mo at 2.75, 2.89 and 3.07 Å. From it, that site's other neighbours are 1 S at 3.20 Å. One O lies 0.43 Å inwards and 0.06 Å sideways from a site of S, with 1 Si at 1.71 Å and 2 Mo at 2.13 and 2.16 Å. The two sites are 2.39 Å apart. The Si and the O are 1.70 Å apart."}]}, {"charge": -1, "method": "HSE06", "net_spin_μB": 1, "structure": "One Si lies 0.28 Å along the normal and 0.12 Å sideways from a site of Mo, with 1 O at 1.71 Å, 4 S at 2.19, 2.21, 2.24 and 2.32 Å and 2 Mo at 3.06 and 3.09 Å. From it, that site's other neighbours are 1 S at 3.11 Å. One O lies 0.81 Å inwards and 0.28 Å sideways from a site of S, with 1 Si at 1.71 Å and 2 Mo at 2.10 and 2.13 Å. The two sites are 2.39 Å apart. The Si and the O are 1.71 Å apart.", "largest_moments_μB": ["Mo 0.44", "Mo 0.38", "Mo 0.08", "Mo -0.07"], "Bader_charges_e": ["Si +2.73", "O -1.41"], "one_electron_levels_in_the_gap_eV": {"HSE06": ["0.23: up, filled, 66% on Mo, 30% on S", "0.34: up, filled, 50% on Mo, 47% on S", "0.55: up, filled, 63% on Mo, 34% on S", "2.09: up, empty, 75% on Mo, 24% on S", "0.32: down, filled, 55% on Mo, 41% on S", "0.57: down, filled, 61% on Mo, 36% on S", "1.39: down, empty, 63% on Mo, 33% on S"], "r²SCAN+rVV10 with spin–orbit coupling": ["0.02: filled", "0.23: filled", "0.31: filled", "0.34: filled", "0.55: filled", "0.58: filled", "0.89: empty", "1.64: empty"]}, "charge_correction_eV": 0.77, "nearest_atoms": ["Si 0.01 -0.83 0.26", "O -0.01 0.83 0.68", "Mo -1.49 2.02 -0.23", "S 1.42 -1.48 -1.35", "Mo 1.56 1.99 -0.20", "S -1.49 -1.53 -1.36", "S 1.58 -1.54 1.61", "S -1.60 -1.57 1.60", "S 0.00 1.34 -1.96", "S -3.05 1.14 1.44", "S -1.52 3.75 1.42", "S 1.54 3.75 1.42", "Mo 1.56 -3.46 0.07", "S 3.07 1.17 1.48", "Mo -1.58 -3.48 0.07", "Mo 3.21 -0.66 0.00", "Mo -3.23 -0.72 0.00"], "next_states_found": [{"higher_by_eV": {"HSE06": 0.01}, "net_spin_μB": 1, "structure": "One Si lies 0.33 Å along the normal and 0.42 Å sideways from a site of Mo, with 1 O at 1.75 Å, 4 S at 2.23 (×3) and 2.26 Å and 3 Mo at 2.76, 2.90 and 3.05 Å. From it, that site's other neighbours are 1 S at 3.13 Å. One O lies 0.76 Å inwards and 0.18 Å sideways from a site of S, with 1 Si at 1.75 Å and 2 Mo at 2.06 and 2.13 Å. The two sites are 2.38 Å apart. The sheet bends by 0.1 Å across the cell. The Si and the O are 1.76 Å apart."}]}, {"charge": -2, "method": "HSE06", "net_spin_μB": 0, "structure": "One Si lies 0.21 Å along the normal and 0.09 Å sideways from a site of Mo, with 1 O at 1.71 Å, 4 S at 2.22 (×2) and 2.27 (×2) Å and 2 Mo at 3.11 Å. From it, that site's other neighbours are 1 S at 2.98 Å. One O lies 0.79 Å inwards and 0.28 Å sideways from a site of S, with 1 Si at 1.71 Å and 2 Mo at 2.12 Å. The two sites are 2.39 Å apart. The Si and the O are 1.70 Å apart.", "Bader_charges_e": ["Si +2.74", "O -1.41"], "one_electron_levels_in_the_gap_eV": {"HSE06": ["0.04: filled, 49% on Mo, 47% on S", "0.47: filled, 59% on Mo, 36% on S", "0.71 (×2): filled, 59% on Mo, 38% on S"], "r²SCAN+rVV10 with spin–orbit coupling": ["0.10 (×2): filled", "0.46 (×2): filled", "0.70 (×2): filled", "0.73 (×2): filled"]}, "charge_correction_eV": 3.08, "nearest_atoms": ["Si 0.00 -0.81 0.19", "O 0.00 0.81 0.70", "Mo -1.54 1.97 -0.19", "Mo 1.54 1.97 -0.19", "S 1.47 -1.53 -1.38", "S -1.47 -1.53 -1.38", "S 1.57 -1.57 1.56", "S -1.57 -1.57 1.56", "S 0.00 1.27 -1.94", "S -1.53 3.73 1.43", "S 1.53 3.73 1.43", "S 3.07 1.14 1.48", "S -3.07 1.14 1.48", "Mo 1.59 -3.48 0.05", "Mo -1.59 -3.48 0.05", "Mo 3.22 -0.69 -0.01", "Mo -3.22 -0.69 -0.01"], "next_states_found": [{"higher_by_eV": {"HSE06": 0.0}, "net_spin_μB": 0, "structure": "One Si lies 0.12 Å sideways from a site of Mo, with 1 O at 1.74 Å, 5 S at 2.31 (×4) and 2.42 Å and 2 Mo at 3.01 Å. One O lies 0.66 Å inwards and 0.19 Å sideways from a site of S, with 1 Si at 1.74 Å and 2 Mo at 2.12 Å. The two sites are 2.39 Å apart. The Si and the O are 1.74 Å apart."}]}], "lowest_neutral_shapes_of_the_search": [{"method": "r²SCAN+rVV10, roughly, in the small cell", "above_the_lowest_eV": 0.0, "net_spin_μB": 2, "structure": "One Si lies 0.33 Å along the normal and 0.17 Å sideways from a site of Mo, with 1 O at 1.72 Å, 4 S at 2.20 (×2), 2.29 and 2.32 Å and 2 Mo at 3.05 Å. From it, that site's other neighbours are 1 S at 3.27 Å. One O lies 0.84 Å inwards and 0.32 Å sideways from a site of S, with 1 Si at 1.72 Å and 2 Mo at 2.14 Å. The two sites are 2.40 Å apart. The Si and the O are 1.71 Å apart."}, {"method": "r²SCAN+rVV10, roughly, in the small cell", "above_the_lowest_eV": 0.04, "net_spin_μB": 0, "structure": "One Si lies 0.73 Å along the normal and 0.21 Å sideways from a site of Mo, with 1 O at 1.66 Å, 3 S at 2.12 and 2.17 (×2) Å and 3 Mo at 3.06, 3.15 and 3.18 Å. From it, that site's other neighbours are 2 S at 3.19 and 3.22 Å. One O lies 0.57 Å inwards and 0.13 Å sideways from a site of S, with 1 Si at 1.66 Å and 2 Mo at 2.15 and 2.17 Å. The two sites are 2.40 Å apart. The Si and the O are 1.66 Å apart."}, {"method": "r²SCAN+rVV10, roughly, in the small cell", "above_the_lowest_eV": 0.08, "net_spin_μB": 2, "structure": "One Si lies 0.32 Å along the normal and 0.45 Å sideways from a site of Mo, with 1 O at 1.71 Å, 4 S at 2.22, 2.29 (×2) and 2.33 Å and 3 Mo at 2.76, 2.90 and 3.09 Å. From it, that site's other neighbours are 1 S at 3.24 Å. One O lies 0.41 Å inwards and 0.07 Å sideways from a site of S, with 1 Si at 1.71 Å and 2 Mo at 2.14 and 2.19 Å. The two sites are 2.41 Å apart. The Si and the O are 1.71 Å apart."}, {"method": "r²SCAN+rVV10, roughly, in the small cell", "above_the_lowest_eV": 0.15, "net_spin_μB": 0, "structure": "One Si lies 0.35 Å along the normal and 0.48 Å sideways from a site of Mo, with 1 O at 1.76 Å, 4 S at 2.23 (×3) and 2.32 Å and 3 Mo at 2.74, 2.88 and 3.08 Å. From it, that site's other neighbours are 1 S at 3.26 Å. One O lies 0.77 Å inwards and 0.19 Å sideways from a site of S, with 1 Si at 1.76 Å and 2 Mo at 2.07 and 2.15 Å. The two sites are 2.40 Å apart. The Si and the O are 1.77 Å apart."}], "run_times": ["r²SCAN+rVV10 single point in our DFT code (48 atoms): 16 s on 4 vCPUs (AMD EPYC).", "r²SCAN+rVV10 rough relaxations of the search, up to eight in turn, in our DFT code, 18 runs (48 atoms): 40 to 1,142 s each on 4 vCPUs (AMD EPYC 9755).", "relaxations with a learned potential, and not DFT (48 atoms): 3 s on one shared H100.", "r²SCAN+rVV10 single point in our DFT code, 6 runs (108 atoms): 28 to 150 s each on 16 vCPUs (AMD EPYC, AMD EPYC 9755, Intel Xeon 6975P-C).", "r²SCAN+rVV10 relaxation in our DFT code, 18 runs (108 atoms): 73 to 385 s each on 16 vCPUs (AMD EPYC 9755, Intel Xeon 6975P-C).", "HSE06 single point in our DFT code (108 atoms): 13 s on one H200.", "HSE06 relaxation in our DFT code, 13 runs (108 atoms): 13 to 34 s each on one H100.", "HSE06 search for a lower electronic state in our DFT code, 7 runs (108 atoms): 40 to 62 s each on one H100.", "r²SCAN+rVV10 search for a lower electronic state in our DFT code, 8 runs (108 atoms): 392 to 628 s each on 16 vCPUs (AMD EPYC 9755).", "screened hybrid single point in our DFT code (108 atoms): 24 s on one H200.", "screened hybrid single point with a search for a lower electronic state in our DFT code, 4 runs (108 atoms): 44 to 122 s each on one H100.", "rev-vdW-DF2 single point in our DFT code (108 atoms): 30 s on 16 vCPUs (AMD EPYC).", "rev-vdW-DF2 relaxation with a search for a lower electronic state in our DFT code, 4 runs (108 atoms): 139 to 439 s each on 16 vCPUs (AMD EPYC 9755, Intel Xeon 6975P-C).", "r²SCAN+rVV10 spin–orbit single point in our DFT code (108 atoms): 11 s on one H200.", "r²SCAN+rVV10 spin–orbit single point with a search for a lower electronic state in our DFT code, 4 runs (108 atoms): 23 to 44 s each on one H100."]}